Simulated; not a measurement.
{"formula": "Na2SnGeP2", "space_group": "P3m1", "property": "spin–orbit splittings at the band edges", "method": {"name": "r²SCAN with spin–orbit coupling", "program": "dft", "known_error": "In our tests on 11 semiconductors with no atom heavier than tellurium, r²SCAN's split-off energies were typically 5% under the measured ones (in Carrier and Wei, arXiv:cond-mat/0403409), while its gaps are usually too narrow, and its spin splittings have had only one test against measurement (Sakano et al., arXiv:1205.3005)."}, "notes": ["The bands, and so the gap, were made self-consistent with spin–orbit coupling, with no atom moved.", "Coordinates of k are in the reciprocal axes of the conventional cell."], "caution": "The crystal's structure or ground state is in some doubt; see the notes after the results.", "structure": {"cell": {"a": 3.763, "c": 11.351}, "sites": [["Na", "1a", 0, 0, 0], ["Na", "1b", "1/3", "2/3", 0.4814], ["Sn", "1c", "2/3", "1/3", 0.7081], ["Ge", "1c", "2/3", "1/3", 0.2032], ["P", "1a", 0, 0, 0.3042], ["P", "1b", "1/3", "2/3", 0.8265]], "relaxed_in": "r²SCAN+rVV10", "starting_structure": "a calculated one from the Open Quantum Materials Database"}, "values": {"r²SCAN_gap_without_the_coupling_eV": 0.79, "r²SCAN_gap_with_the_coupling_eV": 0.78, "valence_top_at": "near k = (0.11, 0, 0)", "conduction_bottom_at": "near k = (0.39, 0, 0)", "valence_spin_splitting_meV": 7, "conduction_spin_splitting_meV": 24}, "ground_state": {"method": "r²SCAN+rVV10", "program": "dft", "energy_above_hull_meV_per_atom": 20, "magnetic_order": "none"}, "notes_on_the_results": {"notes": ["Without the coupling, neither edge is a threefold level that lies clear of the other bands, so no split-off energy is given.", "Spins at the valence edge: the band's two branches lie 6.9 meV apart. The edge is a valley away from the k-points at which time reversal makes them meet, so it has no linear coefficient. Of such points the band comes nearest to the edge at Γ, 26 meV lower, near which its branches part by 2αk, with α of 0.12 eV Å across [0 0 1] and next to nothing along it.", "Spins at the conduction edge: the band's two branches lie 24 meV apart. The edge is a valley away from the k-points at which time reversal makes them meet, so it has no linear coefficient. Of such points the band comes nearest to the edge at M, 206 meV higher, near which its branches part by 2αk, with α of 0.14 eV Å along [2 1 0] and next to nothing across it.", "The remaining notes are on the crystal's structure and ground state.", "At its size, the gap in r²SCAN+rVV10 is typically 20 to 40% too narrow, by our tests, and can be under half the real one."]}, "run_times": {"this_property": ["r²SCAN single point, 2 runs (6 atoms): 7 s (72 k-points) and 7 s (400 k-points) on 4 vCPUs (Intel Xeon).", "r²SCAN single point with band energies, 3 runs (6 atoms, 192 k-points): from 14 s (bands at 118 k-points) to 16 s (bands at 21 k-points) on 4 vCPUs (Intel Xeon), summing to 46 s.", "r²SCAN+SOC single point with band energies (6 atoms, 144 k-points, with a search for the band edges over many further k-points): 18 s on 16 vCPUs (Intel Xeon).", "Together these used 8.8 vCPU-minutes."]}}